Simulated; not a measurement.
{"formula": "C7H11O15S2Sc3", "space_group": "P-1", "property": "refractive index and optical absorption", "method": {"name": "r²SCAN+rVV10 by independent particles, moved to HSE06's gap, without excitons, local fields, phonons or spin–orbit coupling", "program": "dft", "known_error": "In our tests on 54 crystals with direct gaps over 1.2 eV, it missed the refractive index measured below the gap by 3% on average, while Abbe numbers were about a quarter too high, and absorption near the edge was often only half the measured."}, "notes": ["Local fields, which are strong in a molecule or a molecular ion, would lower the index most along its bonds, and can halve the birefringence, though they hardly changed a carbonate's.", "Coordinates of k are in the reciprocal axes of the conventional cell.", "The remaining notes are on the crystal's structure and ground state.", "The gap in r²SCAN+rVV10 is typically 20 to 30% too narrow, by our tests."], "values": {"refractive_index_at_long_wavelengths": 1.73, "electronic_permittivity": 3.0, "refractive_index_at_589_nm": 1.76, "refractive_index_at_589_nm_by_polarisation": {"at 30° from a": 1.64, "nearly perpendicular to the ab plane": 1.82, "at 33° from b": 1.82}, "birefringence_at_long_wavelengths": 0.164, "birefringence_at_589_nm": 0.185, "abbe_number": 33, "onset_of_direct_absorption_at_1_per_μm_eV": 4.77, "onset_above_band_gap_eV": 0.06, "onset_of_direct_absorption_at_10_per_μm_eV": 5.14, "direct_absorption_at_589_nm_per_μm": 0, "efficiency_of_an_ideal_solar_cell_0.5_μm_thick_by_direct_absorption_percent": 0.0}, "structure": {"cell": {"a": 7.744, "b": 9.593, "c": 11.588, "alpha": 65.91, "beta": 81.16, "gamma": 85.2}, "sites": [["Sc", "2i", 0.0045, 0.1278, 0.3517], ["Sc", "2i", 0.0717, 0.4618, 0.88], ["Sc", "2i", 0.1494, 0.4552, 0.4102], ["H", "2i", 0.0549, 0.6989, 0.2204], ["H", "2i", 0.1091, 0.7281, 0.4599], ["H", "2i", 0.1993, 0.1315, 0.8344], ["H", "2i", 0.253, 0.9145, 0.4456], ["H", "2i", 0.2648, 0.6967, 0.7268], ["H", "2i", 0.2668, 0.4801, 0.0617], ["H", "2i", 0.3074, 0.2369, 0.3426], ["H", "2i", 0.297, 0.8565, 0.2173], ["H", "2i", 0.3141, 0.4006, 0.6252], ["H", "2i", 0.3851, 0.2652, 0.5866], ["H", "2i", 0.4947, 0.7116, 0.9141], ["C", "2i", 0.1318, 0.1171, 0.0744], ["C", "2i", 0.2367, 0.0052, 0.0302], ["C", "2i", 0.2578, 0.0305, 0.9018], ["C", "2i", 0.3116, 0.8751, 0.1175], ["C", "2i", 0.3549, 0.9267, 0.8611], ["C", "2i", 0.4019, 0.7704, 0.0749], ["C", "2i", 0.4259, 0.7945, 0.9466], ["O", "2i", 0.0462, 0.5909, 0.2446], ["O", "2i", 0.0487, 0.221, 0.9955], ["O", "2i", 0.0818, 0.6225, 0.4795], ["O", "2i", 0.1264, 0.9178, 0.4638], ["O", "2i", 0.133, 0.0979, 0.1887], ["O", "2i", 0.1407, 0.6761, 0.7422], ["O", "2i", 0.1551, 0.4795, 0.0341], ["O", "2i", 0.1865, 0.2678, 0.3603], ["O", "2i", 0.2102, 1.0037, 0.658], ["O", "2i", 0.3045, 0.3542, 0.5666], ["O", "2i", 0.3276, 0.378, 0.8169], ["O", "2i", 0.3937, 0.5713, 0.3098], ["O", "2i", 0.4638, 0.4824, 0.1366], ["O", "2i", 0.4632, 0.8289, 0.6819], ["O", "2i", 0.5006, 0.0975, 0.6342], ["S", "2i", 0.3867, 0.9655, 0.6962], ["S", "2i", 0.4868, 0.5977, 0.1827]], "relaxed_in": "r²SCAN+rVV10", "starting_structure": "a measured one from the Crystallography Open Database"}, "ground_state": {"method": "r²SCAN+rVV10", "program": "dft", "energy_above_hull_meV_per_atom": 108, "magnetic_order": "none"}, "notes_on_the_results": {"notes": ["Every transition is moved up by 0.97 eV, which makes the least direct gap 4.76 eV, as in HSE06. The band gap in HSE06 is 4.71 eV, and without phonons nothing is absorbed between the two.", "The transition across r²SCAN+rVV10's least direct gap, at the zone-boundary point k = (0.5, 0.5, 0), is weak: its Kane energy 2|p|²/m is 0.06 eV, as a mean over polarisations. The first transition at that point whose mean Kane energy is 1 eV or more lies 0.72 eV higher.", "Some polarisation reaches 1 per μm at 4.76 eV, and at 5.10 eV all of them do, a spread of 0.33 eV. The first polarisation lies at 51° from a and the last at 30° from a, 75° apart.", "Up to 12 eV, the mean ε₂, smoothed by 0.1 eV, has peaks of 3.3 at 5.6 eV, 2.0 at 7.6 eV and 2.6 at 10.4 eV.", "The onsets share the error of HSE06's gap. In our tests on crystals other than halides to which it gave 4 to 6 eV, HSE06 missed 14 measured band gaps by 0.4 eV on average, nearly always too narrow, and 28 edges of absorption by as much, either way."]}, "run_times": {"this_property": ["HSE06 single point with band energies (76 atoms, 8 k-points, bands at 6 k-points): 47 s on 32 vCPUs (AMD EPYC).", "r²SCAN+rVV10 single point with independent-particle optics (76 atoms, 30 k-points, 390 bands, k·p interpolation between the k-points): 1.8 min on 16 vCPUs (AMD EPYC).", "r²SCAN+rVV10 single point with independent-particle optics (76 atoms, 30 k-points, 1 k-point for the optics, 146 empty bands): 66 s on 16 vCPUs (AMD EPYC).", "Together these used 72 vCPU-minutes."]}}